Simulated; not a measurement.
{"formula": "Y5BiTe4", "space_group": "Immm", "property": "relaxed structure and formation energy", "method": {"name": "r²SCAN+rVV10", "program": "our DFT code"}, "notes": ["A learned potential took the relaxation's first steps, and DFT finished it. No distortion of lower symmetry was looked for, except any that an order of spins or orbitals brings, so the crystal may be unstable against one.", "The values with spin–orbit coupling rest on a further run, with no atom moved. All the others leave it out. In our tests on six compounds, our DFT code and VASP differed by 0.01 eV per atom on average in the coupling's effect on the formation energy.", "The hull is built from a list of measured and predicted phases of these elements, in the same method. Most of those were relaxed by a learned potential and then loosely by DFT, which in a few left the potential's cell as it was.", "In our tests the cohesive energies of 22 transition metals missed by 0.4 eV per atom on average, and a compound carries its elements' errors in proportion.", "Without spin–orbit coupling, which lowers free atoms of Tl, Pb, Bi and Po, the cohesive energy is too high.", "The states at the Fermi level are averaged over about 0.1 eV.", "A label such as Y1 counts that element's sites, in the structure's order.", "The formation energy is relative to hcp Y (ferromagnetic in r²SCAN+rVV10, unlike the real metal; the moments lower that metal by about 40 meV per Y atom), rhombohedral Bi and trigonal Te.", "Our list of phases has no other structure of this formula, so none was compared."], "structure": {"cell": {"a": 4.363, "b": 6.168, "c": 21.82}, "sites": [["Y", "2a", 0, 0, 0], ["Y", "4i", 0, 0, 0.2002], ["Y", "4i", 0, 0, 0.3993], ["Bi", "2d", 0.5, 0, 0.5], ["Te", "4j", 0.5, 0, 0.1004], ["Te", "4j", 0.5, 0, 0.2995]], "relaxed_in": "r²SCAN+rVV10", "before_relaxation": {"source": "a calculated one from the Alexandria database", "space_group": "Immm", "cell": {"a": 4.397, "b": 6.194, "c": 21.943}, "sites": [["Y", "2a", 0, 0, 0], ["Y", "4i", 0, 0, 0.1999], ["Y", "4i", 0, 0, 0.399], ["Bi", "2d", 0.5, 0, 0.5], ["Te", "4j", 0.5, 0, 0.1003], ["Te", "4j", 0.5, 0, 0.2992]]}}, "values": {"formation_energy_eV_per_atom": -1.473, "energy_above_hull_meV_per_atom": 23, "cohesive_energy_eV_per_atom": 4.9, "band_gap_eV": 0.0, "states_at_fermi_level_per_eV_per_atom": 0.52, "unenhanced_sommerfeld_coefficient_mJ_per_K2_per_mol_of_atoms": 1.22, "density_g_per_cm3": 6.58, "volume_Å3_per_atom": 29.36, "magnetic_order": "none", "formation_energy_with_spin_orbit_eV_per_atom": -1.46, "band_gap_with_spin_orbit_eV": 0.0, "states_at_fermi_level_with_spin_orbit_per_eV_per_atom": 0.52, "dimensions_of_bonding": 3, "is_polar": false, "nearest_neighbours_Å": {"Y–Te": 3.07, "Y–Bi": 3.08}, "neighbours": {"Y1": "2 Bi at 3.08 Å and 4 Te at 3.09 Å", "Y2": "6 Te (2 at 3.07 and 4 at 3.08 Å) [YTe₆ octahedron]", "Y3": "4 Te at 3.08 Å and 2 Bi at 3.10 Å [YTe₄, with angles of 90 and 180°]", "Bi": "6 Y (2 at 3.08 and 4 at 3.10 Å) [octahedron]", "Te1": "6 Y (4 at 3.08 and 2 at 3.09 Å)", "Te2": "6 Y (2 at 3.07 and 4 at 3.08 Å)"}, "lowest_mixture_of_other_formulas": [{"formula": "YTe", "space_group": "P6_3/mmc", "share_of_atoms": 0.733, "formation_energy_eV_per_atom": -1.578, "structure_is_by_analogy": true}, {"formula": "Y4Bi3Te", "space_group": "I4/mmm", "share_of_atoms": 0.267, "formation_energy_eV_per_atom": -1.272, "structure_is_from": "Alexandria"}], "energy_above_that_mixture_meV_per_atom": 23}, "notes_on_the_results": {"notes": ["Through its 4 Te, Y1 shares edges with 4 Y, and corners with 12 Y (Y–Te–Y 90 to 180°). Through its 6 Te, Y2 shares edges with 12 Y, and corners with 6 Y (Y–Te–Y 180°). Through its 4 Te, Y3 shares edges with 5 Y, and corners with 10 Y (Y–Te–Y 90 to 180°). That count leaves out Bi.", "The YTe in the mixture lies 35 meV per atom below a measured form, which is in space group Fm-3m (COD 9008769).", "The relaxed crystal is itself among the listed phases, one from Alexandria.", "No lower state came from starting with parallel or opposed spins."], "on_the_method": {"known_error": "On compounds with a large volume per atom in our tests, it missed measured formation enthalpies by 0.06 eV per atom and volumes by 1.7% on average. Its competing phases and elements may have used any of our builds. Put on one zero, their energies agreed within 0.13 meV per atom in nine of ten, but about one magnetic run in fifty ended in another state."}}, "run_times": {"relaxation_and_ground_state": ["The learned potential PET-MAD, first guess at the structure, which DFT may not use (10 atoms): 13 s on 4 vCPUs (AMD EPYC).", "Our DFT code, r²SCAN+rVV10 single point, 2 runs (10 atoms): 11 s (120 k-points, light settings) and 19 s (36 k-points, spin-polarised) on 4 vCPUs (AMD EPYC).", "Our DFT code, r²SCAN+rVV10 single point, 9 runs: from 9 s (10 atoms, 120 k-points, spin-polarised, light settings) to 22 s (20 atoms, 60 k-points, spin-polarised, light settings) on 16 vCPUs (AMD EPYC), summing to 2.1 min.", "Our DFT code, r²SCAN+rVV10 relaxation, 2 runs (10 atoms, 4 steps): 13 s (120 k-points) and 16 s (336 k-points) on 16 vCPUs (AMD EPYC).", "Our DFT code, r²SCAN+rVV10 single point with band energies (10 atoms, 160 k-points, bands at 156 k-points): 15 s on 16 vCPUs (AMD EPYC).", "Our DFT code, r²SCAN+rVV10 single point with density of states (10 atoms, 100 k-points, 800-point k-mesh for the density of states): 17 s on 16 vCPUs (AMD EPYC).", "Our DFT code, r²SCAN+rVV10+SOC single point with density of states (10 atoms, 100 k-points, 800-point k-mesh for the density of states): 44 s on 16 vCPUs (AMD EPYC).", "Together these used 65 vCPU-minutes."]}}